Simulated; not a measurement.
{"formula": "In2Te2Se", "space_group": "Cc", "property": "Bader charges", "method": {"name": "r²SCAN+rVV10, with Bader's analysis of the density", "program": "our DFT code", "known_error": "In our tests on over 100 crystals, our DFT code's and VASP's mean charges of an element differed by 0.01 e in the median, and by about 0.3 e at most, in perchlorates, where our DFT code's match a calculation with all the electrons."}, "notes": ["A Bader charge is not an oxidation state: in a salt it's usually smaller, and in an alloy it also counts how the atoms share the space.", "Our own script averages the atoms' charges, and gives any maximum of the density on a bond between two like atoms of a non-metal or metalloid to those atoms.", "The values leave out spin–orbit coupling.", "The remaining notes are on the crystal's structure and ground state.", "The gap in r²SCAN+rVV10 is typically 20 to 30% too narrow, by our tests.", "With spin–orbit coupling a gap in r²SCAN+rVV10 is usually too narrow, so it needn't be nearer the real one than the gap without."], "values": {"mean_charges_e": {"In": 0.89, "Te": -0.52, "Se": -0.74}, "mean_basin_volumes_Å3": {"In": 23.5, "Te": 42.3, "Se": 38.3}}, "structure": {"cell": {"a": 7.439, "b": 12.844, "c": 7.532, "beta": 109.35}, "sites": [["In", "4a", 0, 0.0892, 0], ["In", "4a", 0.046, 0.2574, 0.5088], ["Te", "4a", 0.1492, 0.2769, 0.903], ["Te", "4a", 0.1943, 0.076, 0.3936], ["Se", "4a", 0.1397, 0.4187, 0.3634]], "relaxed_in": "r²SCAN+rVV10", "starting_structure": "a calculated one, made by putting other elements into a structure from the Materials Project or the Crystallography Open Database and relaxing it with the learned potential PET-OMat"}, "ground_state": {"method": "r²SCAN+rVV10", "program": "our DFT code", "energy_above_hull_meV_per_atom": 7, "magnetic_order": "none"}, "run_times": {"this_property": ["Our DFT code, r²SCAN+rVV10 single point with Bader charges (10 atoms, 5×5×5 k-mesh): 27 s on 16 vCPUs (AMD EPYC)."]}}